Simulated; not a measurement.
{"formula": "Ni3Cu", "space_group": "R-3m", "property": "Bader charges", "method": {"name": "r²SCAN, with Bader's analysis of the density", "program": "our DFT code", "known_error": "In our tests on over 100 crystals, our DFT code's and VASP's mean charges of an element differed by 0.01 e in the median, and by about 0.3 e at most, in perchlorates, where our DFT code's match a calculation with all the electrons."}, "notes": ["A Bader charge is not an oxidation state: in a salt it's usually smaller, and in an alloy it also counts how the atoms share the space.", "Our own script averages the atoms' charges, and gives any maximum of the density on a bond between two like atoms of a non-metal or metalloid to those atoms.", "Electrons between the atoms, as in an electride, count as an atom's unless the density has a maximum there.", "The remaining notes are on the crystal's structure and ground state.", "r²SCAN can give a metal moments that are too large, or that the real one lacks, and can choose the wrong order."], "caution": "The crystal's structure or ground state is in some doubt; see the notes after the results.", "structure": {"cell": {"a": 2.472, "c": 24.301}, "sites": [["Ni", "3a", 0, 0, 0], ["Ni", "6c", 0, 0, 0.2516], ["Cu", "3b", 0, 0, 0.5]], "relaxed_in": "r²SCAN", "starting_structure": "a calculated one from the Alexandria database"}, "values": {"mean_charges_e": {"Ni": -0.01, "Cu": 0.02}, "mean_basin_volumes_Å3": {"Ni": 10.7, "Cu": 10.8}}, "ground_state": {"method": "r²SCAN", "program": "our DFT code", "energy_above_hull_meV_per_atom": 26, "magnetic_order": "ferromagnetic", "kind_of_order_is_decided_in_this_method": false}, "notes_on_the_results": {"notes": ["The remaining notes are on the crystal's structure and ground state.", "The magnetic order is undecided, since the lowest states are too close to rank with confidence."]}, "run_times": {"this_property": ["Our DFT code, r²SCAN single point with Bader charges (4 atoms, 5,400 k-points, spin-polarised): 32 s on 16 vCPUs (AMD EPYC)."]}}